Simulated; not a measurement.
{"series": "Ions by the loss of NH2 from GeMe₃₋ₙ(NH2)ₙ, in the gas", "what_changes": "the number of Me ligands that NH2 replaces, n", "about": "These values are gathered from the members' own records, and the series may have further members that aren't given here. A pair of members is compared in the methods that have both. The methods disagree on it if two put it in opposite orders, each by more than any stated margin, and it's otherwise too close to tell if one is within that margin. Signs are counted likewise. A percentage is null where the mean size is within the margin. Agreement between methods doesn't show that they're right.", "quantities": [{"quantity": "the threshold at 0 K of dissociative attachment, with the electron on what is lost, in eV", "methods_and_checks": ["A threshold is the least energy that an electron has to bring for the parts at rest, with no barrier or resonance calculated, and a negative one means that the step gives out energy. Single points in PySCF, in a triple-zeta basis with diffuse functions (quadruple zeta for CCSD(T)), on ωB97X-D3(BJ) structures, with a shared spin–orbit shift and, unless the value is vertical, zero-point energy. A member may never have been made. Each ion has the lowest form that any start reached. Other isomers weren't searched for, and may lie lower. Thresholds of attachment aren't checked against measurements."], "members": [{"member": "e⁻ + GeMe2(NH2) → GeMe2 + NH2⁻", "note": "GeMe2 keeps 1 imaginary mode, of up to 65i cm⁻¹, which pushing the atoms that way didn't remove.", "ωB97M-V": 1.8, "PBE0-D3(BJ)": 2.03, "r²SCAN-D4": 2.05, "B2GP-PLYP-D3(BJ)": 1.9, "CCSD(T)": 1.8}, {"member": "e⁻ + GeMe(NH2)2 → GeMe(NH2) + NH2⁻", "ωB97M-V": 1.16, "PBE0-D3(BJ)": 1.38, "r²SCAN-D4": 1.39, "B2GP-PLYP-D3(BJ)": 1.24, "CCSD(T)": 1.15}, {"member": "e⁻ + Ge(NH2)3 → Ge(NH2)2 + NH2⁻", "ωB97M-V": 0.72, "PBE0-D3(BJ)": 0.96, "r²SCAN-D4": 0.96, "B2GP-PLYP-D3(BJ)": 0.79, "CCSD(T)": 0.72}], "agreement": {"margin": 0.05, "all methods": {"on_each_member's_sign": {"agree": 3, "disagree": 0}, "on_each_pair's_order": {"agree": 3, "disagree": 0}}, "PBE0-D3(BJ) against ωB97M-V": {"on_each_member's_sign": {"agree": 3, "disagree": 0}, "on_each_pair's_order": {"agree": 3, "disagree": 0}, "mean_difference": 0.23, "mean_absolute_difference_as_percent_of_the_mean_size": 18.7, "mean_absolute_difference_in_changes_between_members_as_percent_of_their_mean_size": 1.9}, "r²SCAN-D4 against ωB97M-V": {"on_each_member's_sign": {"agree": 3, "disagree": 0}, "on_each_pair's_order": {"agree": 3, "disagree": 0}, "mean_difference": 0.24, "mean_absolute_difference_as_percent_of_the_mean_size": 19.6, "mean_absolute_difference_in_changes_between_members_as_percent_of_their_mean_size": 1.9}, "B2GP-PLYP-D3(BJ) against ωB97M-V": {"on_each_member's_sign": {"agree": 3, "disagree": 0}, "on_each_pair's_order": {"agree": 3, "disagree": 0}, "mean_difference": 0.0833, "mean_absolute_difference_as_percent_of_the_mean_size": 6.8, "mean_absolute_difference_in_changes_between_members_as_percent_of_their_mean_size": 2.8}, "CCSD(T) against ωB97M-V": {"on_each_member's_sign": {"agree": 3, "disagree": 0}, "on_each_pair's_order": {"agree": 3, "disagree": 0}, "mean_difference": -0.00333, "mean_absolute_difference_as_percent_of_the_mean_size": 0.3, "mean_absolute_difference_in_changes_between_members_as_percent_of_their_mean_size": 0.9}}}, {"quantity": "the threshold at 0 K of dissociative ionisation, in eV", "methods_and_checks": ["A threshold is the least energy that an electron has to bring for the parts at rest, with no barrier or resonance calculated, and a negative one means that the step gives out energy. Single points in PySCF, in a triple-zeta basis with diffuse functions (quadruple zeta for CCSD(T)), on ωB97X-D3(BJ) structures, with a shared spin–orbit shift and, unless the value is vertical, zero-point energy. A member may never have been made. Each ion has the lowest form that any start reached. Other isomers weren't searched for, and may lie lower. The check that follows covers only the members that are marked as within it. On 16 measured thresholds of dissociative ionisation (of halomethanes, three hydrides and three carbonyls), ωB97M-V is off by a mean of 0.25 eV (2.1%), which passes the limit of 3% that was set beforehand, as do its trends."], "members": [{"member": "e⁻ + GeMe2(NH2) → GeMe2⁺ + NH2 + 2 e⁻", "ωB97M-V": 10.31, "PBE0-D3(BJ)": 10.3, "r²SCAN-D4": 10.31, "B2GP-PLYP-D3(BJ)": 10.35, "CCSD(T)": 10.48}, {"member": "e⁻ + GeMe(NH2)2 → GeMe(NH2)⁺ + NH2 + 2 e⁻", "ωB97M-V": 9.99, "PBE0-D3(BJ)": 9.98, "r²SCAN-D4": 9.96, "B2GP-PLYP-D3(BJ)": 10.0, "CCSD(T)": 10.1}, {"member": "e⁻ + Ge(NH2)3 → Ge(NH2)2⁺ + NH2 + 2 e⁻", "ωB97M-V": 10.08, "PBE0-D3(BJ)": 10.04, "r²SCAN-D4": 9.98, "B2GP-PLYP-D3(BJ)": 10.08, "CCSD(T)": 10.17}], "agreement": {"margin": 0.05, "all methods": {"on_each_member's_sign": {"agree": 3, "disagree": 0}, "on_each_pair's_order": {"agree": 2, "disagree": 0, "too_close_to_tell": 1}}, "PBE0-D3(BJ) against ωB97M-V": {"on_each_member's_sign": {"agree": 3, "disagree": 0}, "on_each_pair's_order": {"agree": 3, "disagree": 0}, "mean_difference": -0.02, "mean_absolute_difference_as_percent_of_the_mean_size": 0.2, "mean_absolute_difference_in_changes_between_members_as_percent_of_their_mean_size": 9.4}, "r²SCAN-D4 against ωB97M-V": {"on_each_member's_sign": {"agree": 3, "disagree": 0}, "on_each_pair's_order": {"agree": 2, "disagree": 0, "too_close_to_tell": 1}, "mean_difference": -0.0433, "mean_absolute_difference_as_percent_of_the_mean_size": 0.4, "mean_absolute_difference_in_changes_between_members_as_percent_of_their_mean_size": 31.2}, "B2GP-PLYP-D3(BJ) against ωB97M-V": {"on_each_member's_sign": {"agree": 3, "disagree": 0}, "on_each_pair's_order": {"agree": 3, "disagree": 0}, "mean_difference": 0.0167, "mean_absolute_difference_as_percent_of_the_mean_size": 0.2, "mean_absolute_difference_in_changes_between_members_as_percent_of_their_mean_size": 12.5}, "CCSD(T) against ωB97M-V": {"on_each_member's_sign": {"agree": 3, "disagree": 0}, "on_each_pair's_order": {"agree": 3, "disagree": 0}, "mean_difference": 0.123, "mean_absolute_difference_as_percent_of_the_mean_size": 1.2, "mean_absolute_difference_in_changes_between_members_as_percent_of_their_mean_size": 25.0}}}, {"quantity": "the threshold at 0 K of dissociative attachment, with the electron on what remains, in eV", "methods_and_checks": ["A threshold is the least energy that an electron has to bring for the parts at rest, with no barrier or resonance calculated, and a negative one means that the step gives out energy. Single points in PySCF, in a triple-zeta basis with diffuse functions (quadruple zeta for CCSD(T)), on ωB97X-D3(BJ) structures, with a shared spin–orbit shift and, unless the value is vertical, zero-point energy. A member may never have been made. Each ion has the lowest form that any start reached. Other isomers weren't searched for, and may lie lower. Thresholds of attachment aren't checked against measurements."], "members": [{"member": "e⁻ + GeMe2(NH2) → GeMe2⁻ + NH2", "ωB97M-V": 2.01, "PBE0-D3(BJ)": 1.99, "r²SCAN-D4": 1.9, "B2GP-PLYP-D3(BJ)": 2.05, "CCSD(T)": 1.99}, {"member": "e⁻ + GeMe(NH2)2 → GeMe(NH2)⁻ + NH2", "ωB97M-V": 1.92, "PBE0-D3(BJ)": 1.91, "r²SCAN-D4": 1.82, "B2GP-PLYP-D3(BJ)": 1.96, "CCSD(T)": 1.9}], "agreement": {"margin": 0.05, "all methods": {"on_each_member's_sign": {"agree": 2, "disagree": 0}, "on_each_pair's_order": {"agree": 1, "disagree": 0}}, "PBE0-D3(BJ) against ωB97M-V": {"on_each_member's_sign": {"agree": 2, "disagree": 0}, "on_each_pair's_order": {"agree": 1, "disagree": 0}, "mean_difference": -0.015, "mean_absolute_difference_as_percent_of_the_mean_size": 0.8, "mean_absolute_difference_in_changes_between_members_as_percent_of_their_mean_size": 11.1}, "r²SCAN-D4 against ωB97M-V": {"on_each_member's_sign": {"agree": 2, "disagree": 0}, "on_each_pair's_order": {"agree": 1, "disagree": 0}, "mean_difference": -0.105, "mean_absolute_difference_as_percent_of_the_mean_size": 5.3, "mean_absolute_difference_in_changes_between_members_as_percent_of_their_mean_size": 11.1}, "B2GP-PLYP-D3(BJ) against ωB97M-V": {"on_each_member's_sign": {"agree": 2, "disagree": 0}, "on_each_pair's_order": {"agree": 1, "disagree": 0}, "mean_difference": 0.04, "mean_absolute_difference_as_percent_of_the_mean_size": 2.0, "mean_absolute_difference_in_changes_between_members_as_percent_of_their_mean_size": 0.0}, "CCSD(T) against ωB97M-V": {"on_each_member's_sign": {"agree": 2, "disagree": 0}, "on_each_pair's_order": {"agree": 1, "disagree": 0}, "mean_difference": -0.02, "mean_absolute_difference_as_percent_of_the_mean_size": 1.0, "mean_absolute_difference_in_changes_between_members_as_percent_of_their_mean_size": 0.0}}}]}